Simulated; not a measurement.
{"formula": "DyNbO4", "space_group": "I4_1/a", "property": "point defect", "of": {"defect": "W on Nb's site"}, "method": {"name": "HSE06 supercell at one k-point, with the atoms held where r²SCAN left them after a search in PBEsol, and corrected for its size, with a higher spin's energy counted from its closed shell's by a second code", "program": "VASP 6.6.1, with our DFT code for the band gap and the permittivities, our DFT code for the energy of a higher spin against its closed shell, and pydefect 0.10.1 for the correction", "known_error": "Twenty donors' levels were 0.13 eV from measured ones on average, but the eight deeper than 0.1 eV were 0.3 off and the worst 1.2. None of those checks against measurement had a state whose energy was counted from its closed shell's by a second code, as one is here."}, "notes": ["Charges from +1 to −1 were calculated, in a supercell of 60 atoms whose images lie 9.9 Å apart. There, at one mean-value k-point, away from Γ, VASP relaxed ten defect structures with PBEsol, and then, with r²SCAN, the best at each charge that the defect held. A relaxation stops, often at its first step in the second functional, once it is predicted to gain under 4 meV more in the first or 8 meV in the second, and that gain is counted. One that runs out of steps may have up to 50 meV left. The size correction (after Kumagai and Oba) uses a static permittivity of 14 to 21 by axis.", "Where W has a partly filled d or f shell, its levels are less sure, since its structures and spins come from semilocal functionals, and a hybrid too can misplace such a shell.", "Spin–orbit coupling is left out, though it is strong in the 5d shell of W, so any level or spin that involves that shell is less sure.", "The remaining notes are on the crystal's structure and ground state.", "Dy is calculated as trivalent, with its 4f electrons held in the core, so their moment and levels are left out. Its PAW file is pslibrary's, regenerated with an added f projector that was set by agreement with VASP.", "The gap in r²SCAN is usually too narrow, but the 4f levels that are left out, above all Pr's and Tb's, can really lie inside a wide gap, and make the real one narrower still."], "caution": "Some of these results are doubtful; see the notes after them.", "values": {"host_band_gap_eV": 5.46, "stable_charges": [1, 0, -1], "transition_levels": [{"charges": "+1/0", "above_valence_band_eV": 3.93, "below_conduction_band_eV": 1.53}, {"charges": "0/-1", "above_valence_band_eV": 4.77, "below_conduction_band_eV": 0.69}]}, "structure": {"origin_choice": 2, "cell": {"a": 5.191, "c": 10.965}, "sites": [["Dy", "4a", 0, 0.25, 0.125], ["Nb", "4b", 0, 0.25, 0.625], ["O", "16f", 0.1778, 0.0003, 0.2852]], "relaxed_in": "r²SCAN", "starting_structure": "a calculated one from the Materials Project"}, "ground_state": {"method": "r²SCAN", "program": "our DFT code", "energy_above_hull_meV_per_atom": 0, "magnetic_order_without_4f_moments": "none"}, "notes_on_the_results": {"notes": ["VASP then ran HSE06 on three of the defect's structures and on the perfect cell, with the atoms held. Those are the states that were stable in r²SCAN or might become so, with any other spin that lay lowest in PBEsol but that neither of the two could hold, and the hybrid hasn't tested any other charge. The valence-band top is the perfect cell's highest level, moved by r²SCAN's step from its k-point to the true top, and the gap of 5.5 eV is HSE06's by our DFT code. The 4f electrons of Dy are held in the core, so any band edge, level or trapping that they would bring is left out.", "As the Fermi level rises through the gap, the defect's charge goes from +1 to 0, then −1. (+1/0) lies 3.93 eV above the valence-band top and 1.53 eV below the conduction-band bottom. (0/−1) lies 4.77 eV above the valence-band top and 0.69 eV below the conduction-band bottom.", "At a charge of +1, it has 4 O at 1.81 Å, where Nb had 4 O at 1.87 Å. At a charge of 0, with one unpaired electron and 85% of the atoms' spin on one W, it has 4 O at 1.86 to 1.89 Å, where Nb had 4 O at 1.87 Å. At a charge of −1, with two unpaired electrons and 76% of the atoms' spin on one Nb and one W, it has 4 O at 1.86 to 1.91 Å, where Nb had 4 O at 1.87 Å, and lies 0.3 Å off the site.", "Where a closed shell's last filled and first empty orbitals lay close in energy and were at least partly localised, our DFT code relaxed it in r²SCAN both without spin and as a triplet. For the charge of −1, where they lay 0.18 eV apart, the triplet was then relaxed in VASP too, and there it lies 0.42 eV lower than the closed shell, and so takes its place. Our DFT code then ran HSE06 on both spins, each held at its own structure in r²SCAN. The higher spin's energy is VASP's for the closed shell plus our DFT code's difference, and its atoms' spins are our DFT code's, by Hirshfeld's partition. In HSE06 the triplet at −1 is 0.83 eV lower than the closed shell, and takes its place. No state with opposed spins and no net moment was sought.", "Each charge's spin was chosen at a k-point that splits degenerate levels, and in PBEsol unless another came close there or a triplet was run as above, so a higher one may be the true one. Only the nearest neighbours are listed, so longer bonds may be left out.", "In the study in r²SCAN, the last electron at a charge of −1 is bound hardly more deeply, if at all, than one that traps itself in the perfect crystal, which gains 0.70 eV with its self-interaction avoided. So it may belong or pass to the host, and that charge may not be stable. In such a compound of Nb, HSE06's gap may be too wide as well as too narrow, and the levels' depths err with it.", "Another form of this crystal is 3 meV per atom lower, so this one may be unstable to a distortion that this supercell can't hold."]}, "run_times": {"this_property": ["Our DFT code, r²SCAN single point (12 atoms, 75 k-points): 5 s on 4 vCPUs (Intel Xeon).", "Our DFT code, HSE06 single point with band energies (12 atoms, 32 k-points, bands at 3 k-points): 28 s on 16 vCPUs (AMD EPYC).", "Our DFT code, r²SCAN single point with band energies (12 atoms, 128 k-points, bands at 4 k-points): 5 s on 4 vCPUs (Intel Xeon).", "Our DFT code, r²SCAN DFPT Γ-point phonons, permittivity and Born charges with their ground state (12 atoms, 75 k-points): 5.8 min on 4 vCPUs (Intel Xeon 6975P-C).", "pydefect, finite-size charge corrections, 14 runs: 2 to 3 s each on 4 vCPUs (AMD EPYC), summing to 31 s.", "Our DFT code, r²SCAN relaxation of a supercell's atoms, to compare its spins, 2 runs (60 atoms, 1 k-point): 2.1 min (6 steps) and 8.3 min (spin-polarised, 8 steps) on 4 vCPUs (Intel Xeon).", "Our DFT code, HSE06 single point of a supercell, to compare its spins, 2 runs (60 atoms, 1 k-point): 11 min and 15 min (spin-polarised) on 4 vCPUs (Intel Xeon).", "Its runs, timed or not, include those on the perfect crystal, and the semilocal search for the defect's structures."]}}